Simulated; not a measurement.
{"step": "CH3OH* → CH3O* + H*", "covered_by": "CO*, 4 in the cell, or 3.9 a nm²", "face": "Ir(111)", "about": "Part of a network of reactions for the thermal atomic layer deposition of Ir on itself. The slab was cut from the crystal at rev-vdW-DF2's lattice (a = 3.859 Å), and is 11.1 Å thick, with its lowest 67% of atoms held. In rev-vdW-DF2's tests of this slab with Cl, CO and an adatom, a finer k-mesh than the energies' moved an energy of adsorption by up to 0.02 eV (1.0%), a wider cell (where the site was the same) by 0.05 eV (2.3%), and more held layers by 0.06 eV (2.9%), where the percentages are of those energies' mean size.", "method": "Plane-wave PAW DFT in our DFT code. rev-vdW-DF2 made the structures and vibrations, from starts that learned potentials proposed, and r²SCAN+rVV10, optB88-vdW and RPBE are single points on those structures. optB88-vdW is close kin to rev-vdW-DF2, so their agreement shows little. RPBE has no dispersion, so it binds large fragments too weakly, to the slab and to each other. A star marks what is adsorbed. Energies are electronic, with no zero-point energy unless they say so. PET-MAD ran with D3 dispersion. The slab is Ir96, with its lowest 64 atoms held, in a cell of 1.03 nm² by 27.5 Å, with a dipole correction. Its k-mesh is 2×2 shifted for structures and 3×3 shifted for energies, which are extrapolated from a Gaussian smearing of 0.2 eV. Each energy had a search for lower electronic states. rev-vdW-DF2's also tested for a magnet, and the other methods have spin only where it found one. In a bond or a structure the slab's atoms are marked (s) and the layer's (l), and z is from the slab's highest atom under the layer alone. Atoms count as bonded within 1.22 times the sum of their covalent radii plus 0.1 Å, and hollows of different stacking aren't told apart. Wavenumbers are with the slab held still, so by the reduced mass the stretch of a bond to one of its atoms is too low, by up to about half where that atom is much the lighter. The layer is held still too, so the stretch of a heavy atom's bond to one of its light atoms can be several times too low. The layer's copies are spectators, and whatever the equation names is added to them. Every structure has that same count, which stay whole on the slab but are arranged anew, and its energy is taken against the layer alone, as its own search arranged it, which needn't be the lowest way. What is added can squeeze the spectators into the rest of a small cell, which can cost more than on a wide face at this coverage. Only a metal atom that is added, bare or in a complex, may bond to spectators, and not if one of its ligands is their like. Any other bond to one counts as another species, and so as another step. Whether such a layer would form, or last at a process's temperature, isn't tested here. Each reactant and product is at its lowest found, in a cell of its own with the whole layer.", "the_layer_alone_in_rev-vdW-DF2": {"copies_by_their_bonds": {"C to 1 Ir": 4}}, "search": "The learned potential PET-MAD began 18 scans and 40 guesses with the bonds half made, tried tops in 64 further arrangements of the spectators, and refined the lowest. DFT tried 3 of its lowest paths, and a lower one may exist. Moves between sites, of the spectators too, are taken to be faster than the step.", "known_errors": ["Against 15 barriers of small molecules on Ru, Rh, Ir and NiAl, derived from measurements (three are those of functionals that match molecular beams, one of them RPBE), the mean absolute error was 0.41 eV (46% of the mean size) in rev-vdW-DF2, 0.50 (55%) in r²SCAN+rVV10, 0.35 (39%) in optB88-vdW and 0.16 (18%) in RPBE. On average rev-vdW-DF2 put the 7 from the gas 0.56 eV (77%) too low, the 5 splittings on the surface 0.29 eV (31%) too low and the 3 recombinations 0.28 eV (22%) too high. In rev-vdW-DF2, 29 differences between them of over 0.2 eV (0.87 on average) were 58% off, and 86% had the right sign. So rev-vdW-DF2 missed our pass mark (0.2 eV and 25%, with differences under 50% off and 85% right in sign). RPBE met it. Trends between faces are barely tested. No measured case had a halogen, a precursor or a large ligand, or was on Mo or a silicide.", "That check is of clean faces. Among spectators only two values were checked, water's binding among O on Ru and CO's barrier to burning among O on Rh (with 0.44 of a layer, against the measured 0.5), and the mean absolute error was 0.18 eV (20% of the mean size) in rev-vdW-DF2, 0.33 (37%) in r²SCAN+rVV10, 0.18 (21%) in optB88-vdW and 0.27 (30%) in RPBE. These are too few for a pass.", "A lower arrangement may exist. A fragment that is no step's reactant has seldom had such a start.", "Of 161 random states and tops on covered faces, a search twice as long from another seed found one lower by over 0.1 eV for 29 (18%), by 1.12 eV at most, and only a higher one for 25. It found one for 1 of the 2 that had none.", "In 14 random cases with no spin in the narrower cells, VASP's r²SCAN+rVV10 gave the saddles' heights over their two ends within 0.008 eV of this program's on average (1.0% of their mean size), and 0.04 eV at worst."], "outcome": "The top is a saddle that was converged on DFT's forces, with a negative curvature along its mode. DFT relaxations from its two sides gave the structures before and after it. Those could stop at 0.05 eV/Å, so either may be a shelf and no true minimum.", "top_above_the_reactants_eV": {"covered": {"rev-vdW-DF2": 0.73, "r²SCAN+rVV10": 0.78, "optB88-vdW": 0.77, "RPBE": 0.89, "range": "0.16 eV, 20% of their mean size (0.05 eV without RPBE)"}, "clean": {"rev-vdW-DF2": 0.7, "r²SCAN+rVV10": 0.77, "optB88-vdW": 0.73, "RPBE": 0.81}}, "top_above_the_free_molecule_eV": {"covered": {"rev-vdW-DF2": 0.14, "r²SCAN+rVV10": -0.03, "optB88-vdW": 0.15, "RPBE": 1.14, "range": "1.17 eV, 321% of their mean size (0.18 eV without RPBE)", "signs": "too near zero to tell"}, "clean": {"rev-vdW-DF2": 0.0, "r²SCAN+rVV10": -0.13, "optB88-vdW": 0.01, "RPBE": 0.77}}, "top_above_the_products_eV": {"covered": {"rev-vdW-DF2": 0.43, "r²SCAN+rVV10": 0.52, "optB88-vdW": 0.47, "RPBE": 0.44, "range": "0.09 eV, 19% of their mean size (0.09 eV without RPBE)"}, "clean": {"rev-vdW-DF2": 0.55, "r²SCAN+rVV10": 0.67, "optB88-vdW": 0.56, "RPBE": 0.44}}, "reaction_energy_eV": {"covered": {"rev-vdW-DF2": 0.3, "r²SCAN+rVV10": 0.26, "optB88-vdW": 0.3, "RPBE": 0.45, "range": "0.19 eV, 58% of their mean size (0.04 eV without RPBE)", "signs": "agree"}, "clean": {"rev-vdW-DF2": 0.16, "r²SCAN+rVV10": 0.09, "optB88-vdW": 0.17, "RPBE": 0.36}}, "rise_of_the_top_from_the_clean_face_eV": {"rev-vdW-DF2": 0.15, "r²SCAN+rVV10": 0.1, "optB88-vdW": 0.15, "RPBE": 0.37, "range": "0.27 eV, 140% of their mean size (0.05 eV without RPBE)", "signs": "agree"}, "rates": {"about": "By transition-state theory, at kT/h over the highest in free energy of the top and the two sides, with no tunnelling, diffusion or count of equivalent paths. Where two fragments meet, a constant is per site, and is to be multiplied by both coverages. The adsorbate's atoms vibrate harmonically on a rigid slab, with imaginary modes and those under 50 cm⁻¹ raised to that, which understates the entropy of what is loosely bound. They leave out the layer's own vibrations and the entropy of its arrangements.", "°C": [200, 300, 400], "forward": {"rev-vdW-DF2_zero_point_change_to_the_top_eV": -0.2, "rev-vdW-DF2_prefactor_over_the_top_at_300_°C_per_s": "1.9e+12", "log10_rate_constant_per_s": {"rev-vdW-DF2": [6.7, 7.7, 8.4], "r²SCAN+rVV10": [6.1, 7.2, 8.0], "optB88-vdW": [6.2, 7.3, 8.1], "RPBE": [4.9, 6.2, 7.1], "range": [1.8, 1.5, 1.3], "range_without_RPBE": [0.6, 0.5, 0.4]}}, "backward": {"rev-vdW-DF2_zero_point_change_to_the_top_eV": -0.08, "rev-vdW-DF2_prefactor_over_the_top_at_300_°C_per_s": "5.0e+12", "log10_rate_constant_per_s": {"rev-vdW-DF2": [8.9, 9.6, 10.1], "r²SCAN+rVV10": [7.9, 8.8, 9.4], "optB88-vdW": [8.5, 9.3, 9.8], "RPBE": [8.8, 9.5, 10.0], "range": [1.0, 0.8, 0.7], "range_without_RPBE": [1.0, 0.8, 0.7]}}, "from_the_gas": {"about": "Of an ideal gas that is trapped at every collision, and then either leaves or takes this step, on 15 sites a nm². It assumes a free way to where the path begins, which may be a ready hole in the layer, so the real chance may be orders of magnitude lower.", "collisions_per_site_and_s_at_10_Pa": [14000.0, 13000.0, 12000.0], "log10_chance_per_collision_if_the_way_in_is_free": {"rev-vdW-DF2": [-4.4, -4.3, -4.1], "r²SCAN+rVV10": [-2.6, -2.8, -2.9], "optB88-vdW": [-4.5, -4.3, -4.2], "RPBE": [-15.0, -13.0, -11.6], "range": [12.4, 10.2, 8.7], "range_without_RPBE": [1.9, 1.5, 1.3]}}}, "in_rev-vdW-DF2": {"apart": {"CH3OH*": "O to 1 Ir", "CH3O*": "O to 2 Ir", "H*": "H to 1 Ir"}, "along_the_path": {"before": {"eV_against_the_top_on_the_structures_mesh": -0.73, "parting_O5–H6_Å": 0.98, "bonded": "O to 1 Ir"}, "top": {"eV_against_the_top_on_the_structures_mesh": 0.0, "parting_O5–H6_Å": 1.47, "bonded": "O to 1 Ir; H to 1 Ir"}, "after": {"eV_against_the_top_on_the_structures_mesh": -0.41, "parting_O5–H6_Å": 2.71, "bonded": "O to 1 Ir; H to 1 Ir"}}, "at_the_top": {"bonds_to_the_slab_Å": {"O5–Ir(s)": [2.1], "H6–Ir(s)": [1.74]}, "own_bonds_Å": {"C1–H2": 1.1, "C1–H3": 1.1, "C1–H4": 1.11, "C1–O5": 1.42}, "bader_charge_e": -0.18, "bader_charges_e": {"C1": 0.48, "H2": 0.03, "H3": 0.04, "H4": 0.0, "O5": -0.92, "H6": 0.19}, "work_function_eV": {"the_layer_alone": 5.99, "with_it": 5.73}, "wavenumbers_cm-1": "889i 85 132 241 251 283 401 723 981 1097 1114 1189 1380 1398 1407 2767 2930 2985", "to_the_nearest_spectators_Å": ["H4–C(l) 2.83", "O5–C(l) 2.99", "H6–C(l) 3.04"], "structure_Å": "C1 0.00 0.00 2.66; H2 0.81 0.75 2.70; H3 -0.38 -0.20 3.67; H4 0.43 -0.94 2.24; O5 -1.08 0.46 1.86; H6 -1.76 -0.70 1.28; Ir(s) -0.74 0.83 -0.17; Ir(s) -2.13 -1.50 -0.21; C(l) 3.17 -1.54 1.83; C(l) -2.15 3.25 1.83; C(l) -4.64 -1.53 1.82"}}, "notes": ["In RPBE the reactant lies above the free molecule at this structure, so barriers and rates from that state mean little there."], "doubts": ["The barrier to getting through the layer from the gas has no estimate here, and may be what limits this step."], "run_times": ["a search for a fragment's layers with the learned potential PET-MAD (136 atoms): 3,047 s on 16 vCPUs (AMD EPYC).", "anneals by molecular dynamics, and relaxations with a learned potential, and not DFT (104 atoms): 102 s on one shared H100.", "relaxations with a learned potential, and not DFT (104 atoms): 1 s on one shared H100.", "rev-vdW-DF2 relaxation of a slab in our DFT code, 5 runs (104 atoms): 62 to 301 s each on 16 vCPUs (AMD EPYC, Intel Xeon).", "rev-vdW-DF2 single point on a slab in our DFT code, with a search for lower electronic states, 3 runs (104 to 110 atoms): 61 to 649 s each on 16 vCPUs (AMD EPYC, Intel Xeon).", "a search for a fragment's poses with the learned potential PET-MAD (102 atoms): 256 s on 16 vCPUs (AMD EPYC).", "a search for a step's saddles with the learned potential PET-MAD, 2 runs (102 to 110 atoms): 408 to 734 s each on 16 vCPUs (AMD EPYC, Intel Xeon).", "a search for a fragment's poses among spectators with the learned potential PET-MAD (110 atoms): 423 s on 16 vCPUs (AMD EPYC).", "rev-vdW-DF2 search for a saddle and its ends in our DFT code, with the learned potential PET-MAD choosing the steps (110 atoms): 1,069 s on 16 vCPUs (AMD EPYC).", "r²SCAN+rVV10 single point on a slab in our DFT code, with a search for lower electronic states, 2 runs (104 to 110 atoms): 226 to 262 s each on 16 vCPUs (AMD EPYC).", "optB88-vdW single point on a slab in our DFT code, with a search for lower electronic states, 2 runs (104 to 110 atoms): 69 to 95 s each on 16 vCPUs (AMD EPYC).", "RPBE single point on a slab in our DFT code, with a search for lower electronic states, 2 runs (104 to 110 atoms): 55 to 64 s each on 16 vCPUs (AMD EPYC).", "rev-vdW-DF2 force constants of an adsorbate by finite differences in our DFT code (110 atoms): 887 s on 16 vCPUs (AMD EPYC)."]}